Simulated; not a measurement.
{"formula": "Li2Ti6O13", "space_group": "C2/m", "property": "point defect", "of": {"defect": "interstitial O"}, "method": {"name": "HSE06 supercell at one k-point, with the atoms held where r²SCAN left them after a search in PBEsol, and corrected for its size", "program": "VASP 6.6.1, with our DFT code for the band gap and the permittivities, and pydefect 0.10.1 for the correction"}, "notes": ["Charges from +4 to −2 were calculated, in a supercell of 63 atoms whose images lie 9.5 Å apart. There, at one mean-value k-point, away from Γ, VASP relaxed 29 defect structures with PBEsol, and then, with r²SCAN, the best at each charge that the defect held. A relaxation stops, often at its first step in the second functional, once it is predicted to gain under 4 meV more in the first or 8 meV in the second, and that gain is counted. One that runs out of steps may have up to 50 meV left. The size correction (after Kumagai and Oba) uses a static permittivity of 15 to 43 by axis.", "Each charge's spin was chosen at a k-point that splits degenerate levels, and in PBEsol unless another came close there, so a higher one may be the true one. Only its likeliest places were calculated, so a lower one may have been missed. Only the nearest neighbours are listed, so longer bonds may be left out.", "In such a compound of Ti, HSE06's gap may be too wide as well as too narrow, and the levels' depths err with it.", "The remaining notes are on the crystal's structure and ground state.", "In a wide-gap oxide of Ti, V, Nb, Ta, Mo or W, the gap in r²SCAN is typically 0 to 15% below the measured edge of absorption, by our tests."], "caution": "Some of these results are doubtful; see the notes after them.", "values": {"host_band_gap_eV": 4.63, "stable_charges": null, "transition_levels": [{"charges": "+3/+1", "above_valence_band_eV": null, "below_conduction_band_eV": null}, {"charges": "+1/0", "above_valence_band_eV": 1.8, "below_conduction_band_eV": 2.83}, {"charges": "0/-2", "above_valence_band_eV": 2.5, "below_conduction_band_eV": 2.13}]}, "structure": {"cell": {"a": 15.377, "b": 3.743, "c": 9.163, "beta": 99.5}, "sites": [["Li", "4i", 0.049, 0, 0.7527], ["Ti", "4i", 0.115, 0, 0.0939], ["Ti", "4i", 0.167, 0, 0.4354], ["Ti", "4i", 0.2295, 0, 0.7711], ["O", "2a", 0, 0, 0], ["O", "4i", 0.0736, 0, 0.2879], ["O", "4i", 0.1292, 0, 0.6129], ["O", "4i", 0.1584, 0, 0.9049], ["O", "4i", 0.2389, 0, 0.2432], ["O", "4i", 0.2958, 0, 0.5725], ["O", "4i", 0.3531, 0, 0.8878]], "relaxed_in": "r²SCAN", "starting_structure": "a measured one from the Crystallography Open Database"}, "ground_state": {"method": "r²SCAN", "program": "our DFT code", "energy_above_hull_meV_per_atom": 27, "magnetic_order": "none"}, "notes_on_the_results": {"notes": ["VASP then ran HSE06 on seven of the defect's structures and on the perfect cell, with the atoms held. Those are the states that were stable in r²SCAN or might become so, and the hybrid hasn't tested any other charge. The valence-band top is the perfect cell's highest level, moved by r²SCAN's step from its k-point to the true top, and the gap of 4.6 eV is HSE06's by our DFT code.", "The study in r²SCAN has these doubts. The closed shell at a charge of +2 came out unstable beside a stable open one, from whose structure it wasn't started. So a lower form or spin of it may have been missed, and its energy and levels aren't settled. The hybrid ran only on its structures, so a level beside a charge of +2 isn't settled here either.", "As the Fermi level rises through the gap, the defect's charge seems to go from +3 to +1, then 0, then −2. (+3/+1) isn't settled, and came out 1.01 eV above the valence-band top and 3.62 eV below the conduction-band bottom. It takes more than one electron at once (negative U), and there the charge +2 lies 0.21 eV higher. (+1/0) lies 1.80 eV above the valence-band top and 2.83 eV below the conduction-band bottom. (0/−2) lies 2.50 eV above the valence-band top and 2.13 eV below the conduction-band bottom. It takes more than one electron at once (negative U), and there the charge −1 lies 0.89 eV higher.", "Counting from the valence-band top, the study from r²SCAN's energies, in the same gap, has (+3/+1) at 0.92 eV; (+1/0) at 1.59 eV; (0/−2) at 2.43 eV. Not all of that study's levels are settled.", "At a charge of −2, it has 1 Ti at 1.71 Å and 2 Li at 1.86 to 2.09 Å, and one Ti atom has moved 1.1 Å towards it. At a charge of 0, it has 1 O at 1.49 Å, and one O atom has moved 0.7 Å away from it. At a charge of +1, with one unpaired electron and 91% of the atoms' spin on two O, it has 1 O at 1.34 Å, and one O atom has moved 0.8 Å off its site. At a charge of +3, with one unpaired electron and 90% of the atoms' spin on three O, it has 2 O at 1.36 Å, and 2 O atoms have moved 0.8 Å towards it.", "At a charge of +2, HSE06 leaves a force of 1.3 eV/Å, net of any in the perfect cell, on an atom of a localised state that misses being stable by 0.21 eV, so that state might gain up to some tenths of an eV by relaxing."], "on_the_method": {"known_error": "This sort of defect wasn't checked systematically, but donors' levels deeper than 0.1 eV were 0.3 eV from measured ones on average, and anion vacancies' 0.5 eV."}}, "run_times": {"this_property": ["Our DFT code, r²SCAN single point (21 atoms, 36 k-points): 12 s on 4 vCPUs (Intel Xeon).", "Our DFT code, HSE06 single point with band energies (21 atoms, 25 k-points, bands at 5 k-points): 92 s on 16 vCPUs (Intel Xeon).", "Our DFT code, r²SCAN single point with band energies (21 atoms, 80 k-points, bands at 4 k-points): 22 s on 4 vCPUs (Intel Xeon).", "Our DFT code, r²SCAN DFPT Γ-point phonons, permittivity and Born charges with their ground state (21 atoms, 36 k-points, further k-points of its own for the field's response): 48 s on 16 vCPUs (AMD EPYC).", "pydefect, finite-size charge corrections, 36 runs: 2 to 3 s each on 4 vCPUs, summing to 89 s.", "Its runs, timed or not, include those on the perfect crystal, and the semilocal search for the defect's structures."]}}